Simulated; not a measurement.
{"formula": "La3Zn3Ge2SbO14", "space_group": "P321", "property": "surface energy and band edges", "of": {"face": "(0 1 -1 1)", "terminations": ["half a plane of O, with Zn at 0.20 Å beneath it as cut", "half a plane of O, with La at 0.09 Å, O at 0.27 Å, Zn at 0.76 Å, Ge at 0.96 Å, O at 1.16 Å and O at 1.30 Å beneath it as cut"]}, "method": {"name": "r²SCAN on a slab", "program": "dft"}, "notes": ["The cut leaves half of one plane on each side, and a face that ends in a whole plane can have very different values.", "The cut breaks 10.8 La–O (2.45 to 2.94 Å), 4.0 Zn–O (1.91 Å) and 1.3 Ge–O (1.76 Å) bonds per nm², for the two new faces together.", "The slab's two sides differ, so its energy and stress are their means, and any pair of numbers is in the order of the terminations.", "The slab is bare and stoichiometric. A learned potential (PET-OMat) chose its cut.", "The values leave out spin–orbit coupling.", "The remaining notes are on the crystal's structure and ground state.", "The gap in r²SCAN is typically 20 to 30% too narrow, by our tests."], "caution": "Some of these results are doubtful; see the notes after them.", "structure": {"cell": {"a": 8.328, "c": 5.238}, "sites": [["La", "3e", 0.4213, 0, 0], ["Zn", "3f", 0.7633, 0, 0.5], ["Ge", "2d", "1/3", "2/3", 0.5502], ["Sb", "1a", 0, 0, 0], ["O", "2d", "1/3", "2/3", 0.2169], ["O", "6g", 0.0837, 0.2238, 0.2192], ["O", "6g", 0.1516, 0.6811, 0.6994]], "relaxed_in": "r²SCAN", "starting_structure": "a measured one from the Crystallography Open Database", "slab": {"atoms": 115, "thickness_A": 21.2, "surface_cell": {"a": 8.33, "b": 9.84, "gamma": 115.0}}}, "values": {"mean_surface_energy_J_per_m2": null, "ionisation_energy_eV": null, "electron_affinity_eV": null}, "ground_state": {"method": "r²SCAN", "program": "dft", "energy_above_hull_meV_per_atom": 3, "magnetic_order": "none"}, "notes_on_the_results": {"notes": ["As cut, the slab has an electric field inside, from a polar cut or from charge that passes between its sides, and it wasn't relaxed. Another termination of this face needn't have one. Such a field tilts a slab's levels, and makes its energy depend on its thickness. So its figures are unreliable, and none is given as a value.", "The remaining notes are on the crystal's structure and ground state.", "The crystal's relaxation began in space group C2 with 23 atoms in the primitive cell, and ended within 0.03 Å of the higher symmetry of space group P321."], "on_the_method": {"known_error": "None applies, since it gives no value."}}, "run_times": {"this_property": ["The learned potential PET-OMat, first guess at the structure, which DFT may not use (23 atoms): 10 s on 4 vCPUs (Intel Xeon).", "The learned potential PET-OMat, screening and relaxations of candidate slabs, 5 runs (at most 128 atoms): from 1.9 min (1 face) to 9.6 min (13 faces) on 16 vCPUs, summing to 21 min.", "r²SCAN relaxation in a fixed cell, 4 runs (cell with vacuum): from 38 s (46 atoms, 8 k-points, 7 steps) to 1.9 min (115 atoms, 4 k-points, 9 steps) on 16 vCPUs (AMD EPYC), summing to 4.3 min.", "r²SCAN single point, 20 runs: from 15 s (46 atoms, 6 k-points, cell with vacuum) to 13 min (138 atoms, 35 k-points, cell with vacuum) on 16 vCPUs, summing to 64 min.", "r²SCAN single point, 5 runs (23 atoms): from 25 s (54 k-points) to 47 s (72 k-points) on 4 vCPUs (AMD EPYC), summing to 3.1 min.", "r²SCAN single point with band energies, 2 runs (cell with vacuum): 96 s (69 atoms, 12 k-points, bands at 29 k-points) and 5.1 min (115 atoms, 9 k-points, bands at 17 k-points) on 16 vCPUs (AMD EPYC).", "r²SCAN single point with band energies, 2 runs (23 atoms, bands at 1 k-point): 18 s (32 k-points) and 20 s (30 k-points) on 4 vCPUs (AMD EPYC).", "HSE06 single point with band energies (23 atoms, 32 k-points, bands at 3 k-points): 63 s on 16 vCPUs (AMD EPYC).", "HSE06 single point, 2 runs (cell with vacuum): 74 s (46 atoms, 6 k-points) and 1.8 min (69 atoms, 4 k-points) on 16 vCPUs (AMD EPYC).", "Together these used 27 vCPU-hours.", "These runs were for 7 cuts of its faces together."]}}